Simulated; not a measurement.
{"formula": "GaP", "crystal": "GaP", "space_group": "F-43m", "property": "how much a point defect lowers the lattice thermal conductivity", "of": {"defect": "H between the atoms", "charge": -1, "unpaired_electrons": 0, "masses_amu": {"H": 1.0}, "1e20_per_cm3_as_percent_of_the_atoms": 0.2}, "series": ["Defects between the atoms in GaP, at a charge of −1, as scatterers of heat", "H between the atoms in GaP, at each charge, as a scatterer of heat", "H between the atoms in different crystals, at a charge of −1, as a scatterer of heat"], "method": {"programs": "VASP 6.6.1 for the forces, phono3py 4.13 for three-phonon scattering and the Boltzmann equation, FourPhonon 1.3 for four-phonon scattering, and our own scripts for the sum over the three lowest branches, isotope scattering (by Tamura's formula), relaxations, force constants and T-matrix", "steps": ["The defect's spin and starting structure were taken from a separate search of ours in VASP, among several structures. By that search's energies in r²SCAN, set against HSE06's band edges, this is its stable charge for Fermi levels from 1.27 to 2.26 eV above the valence-band top, in a gap of 2.26 eV.", "It was relaxed in r²SCAN in supercells of 64 and 216 sites, and from r²SCAN's structure in HSE06 and in PBEsol in 64, each at that method's own lattice constants, in a uniform background charge. Since one k-point can distort a defect in the small supercell, r²SCAN relaxed it there with 4 symmetric ones, and the force that one alone then leaves was taken out of the other two methods' relaxations. Its distances and stretching constants are given for the large supercell in r²SCAN, and for the small one in the other two.", "In each of those, force constants were calculated for the guest and its first neighbours, and for any far-moved or spin-bearing atoms and their neighbours, by moves of ±0.02 Å, with symmetry used for equivalent atoms. HSE06 and PBEsol take the change from the small supercell to the large one from r²SCAN. Further out, to about 11 Å, the change in the force constants comes from the defect's strain and the pure crystal's third-order constants.", "Each phonon's rate of scattering is the T-matrix's, which holds to all orders for one defect in an endless crystal (after Mingo and others, 2010). It's averaged over the defect's orientations, multiplied by the concentration, and added to the phonon's other rates. A rate that is given for a frequency is a weighted mean over the phonons within about 12% of it, each scaled to it as the fourth power (or within about 20% and as the square, for the pure crystal's). So near a sharp resonance it can be far from the rate at that very frequency. Mass and bonds interfere, so their separate parts don't add up to the whole. A resonance here is a frequency at which one scattering channel's phase shift rises through an odd multiple of π/2, where that channel scatters as strongly as it can. It may be sharp or very broad, and is counted only if the shift goes on by at least 0.1π before it falls back. The shifts are found with the crystal's spectrum smoothed over about 0.2% of its highest frequency, so a resonance that needs a sharper feature of that spectrum, such as a flat band's edge, isn't counted. In 200 tests on coarser grids of frequencies and wavevectors, 96% gave the same result within 3%. In the others the lowest resonance moved by up to 60%, or was found on only one grid.", "The pure crystal was relaxed in each method, at 0 K and with no thermal expansion. HSE06's was relaxed in r²SCAN with the hybrid's change in the forces and stress added, as found in a supercell of 64 atoms.", "Its harmonic force constants come from moving each atom by ±0.02 Å, in r²SCAN in a supercell of 216 atoms. HSE06's and PBEsol's are those, plus the method's own difference from r²SCAN in 64 atoms. Each supercell has one k-point, away from Γ, and a cutoff of 420 eV. The host's Ga has its d shell in the PAW core. The dipoles' long-range part has VASP's Born charges in PBEsol, and the electronic permittivity in r²SCAN from our DFT code. It's multiplied by 1.02 in HSE06 and 0.89 in PBEsol, as fitted to their distant force constants.", "Its third- and fourth-order constants were fitted to the forces in small, randomly shaken supercells, in r²SCAN and in PBEsol. HSE06 has no fit of its own. It takes r²SCAN's, with the third order multiplied by 1.01, the ratio of the two methods' cubic forces in one shaken supercell.", "The conductivity is the lattice's alone, with three-phonon, four-phonon and natural isotope scattering, and is a mean over directions unless one is named. Relaxation times were summed over a mesh of 29,791 wavevectors, except in the three lowest branches, which our own script summed over 6,000 distinct ones that crowd towards Γ. There the three- and four-phonon rates are interpolated, with the three-phonon ones near Γ calculated on meshes two and four times as fine. For longer waves than were calculated, both are taken to fall as the square of the frequency. What the full solution of the Boltzmann equation adds to the relaxation times' result was taken from a mesh of 9,261 wavevectors, and the tunnelling between branches was added."], "known_error": "This method missed our pass mark against measurements at 300 K. For 11 impurities that give few free carriers, r²SCAN's added thermal resistivity is typically off by a factor of 1.6, either way, where the mark was 1.5. The worst three are off by 2.5 to 3, and the conductivity itself typically by 22%. Of 21 pairs of their samples that differ clearly, 15 are in the right order. A twelfth impurity gave no result. No interstitial is in that check. It's much worse for dopants that give free carriers. For five in Si, 3C-SiC and GaN, the measured added resistivity is typically four times r²SCAN's, and can be far more, probably because the carriers' own scattering is left out. So these values aren't those of a crystal with that many free carriers. The change in the force constants is cut off beyond the nearest atoms, in every method alike. Against r²SCAN's own forces for a frozen sound wave, on ten dopants, that put the bonds' part of the scattering off by about 10% in the middle of the acoustic band, and by a typical factor of 1.5 (2.7 at worst) at the lowest frequencies tested, either way. Against published calculations of 12 defects, r²SCAN's added resistivity is within 40% for nine. For three shallow dopants it's about two to four times smaller than theirs, which we haven't explained."}, "results": {"r²SCAN": {"mean_conductivity_at_300_K_without_free_carriers_W_per_m_K": {"pure": 103, "1e17 per cm³": 101, "1e18 per cm³": 92.9, "1e19 per cm³": 68.3, "1e20 per cm³": 37.9, "1e21 per cm³": 17.7}, "defects_per_cm3_that_lower_it_by": {"a tenth": 1.1e+18, "half": 3.5e+19}, "with_1e20_defects_per_cm3": {"fall_at_300_K_percent": 63, "added_thermal_resistivity_at_300_K_m_K_per_kW": 17, "conductivity_at_300_K_with_part_of_the_scattering_W_per_m_K": {"the change of the bonds alone, as if the guest had no mass": 37.9}, "other_conductivities_W_per_m_K": {"at 200 K": {"pure": 173, "with_defects": 55.0}, "at 400 K": {"pure": 71.1, "with_defects": 29.5}, "at 600 K": {"pure": 42.1, "with_defects": 20.9}, "with boundaries that limit free paths to 20 nm, at 300 K": {"pure": 8.03, "with_defects": 6.22}, "with boundaries that limit free paths to 100 nm, at 300 K": {"pure": 22.3, "with_defects": 12.6}, "with boundaries that limit free paths to 1000 nm, at 300 K": {"pure": 58.9, "with_defects": 22.1}}, "below_which_half_of_the_heat_is_carried_by_relaxation_times_at_300_K": {"frequency_THz": {"pure": 2.1}, "free_path_nm": {"pure": 770}}, "mean_scattering_rates_of_phonons_at_300_K_per_ns": {"0.5 THz": {"by_the_defects": 0.016, "by_their_bonds_alone": 0.016, "in_the_pure_crystal": 0.77}, "1 THz": {"by_the_defects": 0.37, "by_their_bonds_alone": 0.37, "in_the_pure_crystal": 5.0}, "1.5 THz": {"by_the_defects": 7.0, "by_their_bonds_alone": 7.0, "in_the_pure_crystal": 3.6}, "2 THz": {"by_the_defects": 160, "by_their_bonds_alone": 160, "in_the_pure_crystal": 3.9}, "3 THz": {"by_the_defects": 56, "by_their_bonds_alone": 56, "in_the_pure_crystal": 28}, "4 THz": {"by_the_defects": 31, "by_their_bonds_alone": 31, "in_the_pure_crystal": 160}}}, "lowest_resonance": {"frequency_THz": 1.9}, "the_guest's_neighbours": [{"to": "1 Ga", "distance_Å": 1.73, "stretching_constant_eV_per_Å2": 3.6}, {"to": "3 Ga", "distance_Å": 2.36, "stretching_constant_eV_per_Å2": -0.8}, {"to": "3 P", "distance_Å": 2.77, "stretching_constant_eV_per_Å2": 1.6}, {"to": "3 P", "distance_Å": 2.82, "stretching_constant_eV_per_Å2": 0.8}], "principal_stiffnesses_against_moving_that_atom_alone_eV_per_Å2": {"H": [2.4, 2.4, 6.3]}}, "HSE06": {"mean_conductivity_at_300_K_without_free_carriers_W_per_m_K": {"pure": 113, "1e17 per cm³": 112, "1e18 per cm³": 102, "1e19 per cm³": 76.4, "1e20 per cm³": 42.0, "1e21 per cm³": 19.4}, "defects_per_cm3_that_lower_it_by": {"a tenth": 1.1e+18, "half": 3.7e+19}, "with_1e20_defects_per_cm3": {"fall_at_300_K_percent": 63, "added_thermal_resistivity_at_300_K_m_K_per_kW": 15, "conductivity_at_300_K_with_part_of_the_scattering_W_per_m_K": {"the change of the bonds alone, as if the guest had no mass": 42.0}, "other_conductivities_W_per_m_K": {"at 200 K": {"pure": 189, "with_defects": 60.9}, "at 400 K": {"pure": 78.3, "with_defects": 32.9}, "at 600 K": {"pure": 46.7, "with_defects": 23.4}, "with boundaries that limit free paths to 20 nm, at 300 K": {"pure": 8.41, "with_defects": 6.51}, "with boundaries that limit free paths to 100 nm, at 300 K": {"pure": 23.6, "with_defects": 13.5}, "with boundaries that limit free paths to 1000 nm, at 300 K": {"pure": 63.2, "with_defects": 24.2}}, "below_which_half_of_the_heat_is_carried_by_relaxation_times_at_300_K": {"frequency_THz": {"pure": 2.1}, "free_path_nm": {"pure": 840}}, "mean_scattering_rates_of_phonons_at_300_K_per_ns": {"0.5 THz": {"by_the_defects": 0.014, "by_their_bonds_alone": 0.014, "in_the_pure_crystal": 0.75}, "1 THz": {"by_the_defects": 0.3, "by_their_bonds_alone": 0.3, "in_the_pure_crystal": 4.4}, "1.5 THz": {"by_the_defects": 4.3, "by_their_bonds_alone": 4.3, "in_the_pure_crystal": 3.4}, "2 THz": {"by_the_defects": 180, "by_their_bonds_alone": 180, "in_the_pure_crystal": 3.5}, "3 THz": {"by_the_defects": 55, "by_their_bonds_alone": 55, "in_the_pure_crystal": 24}, "4 THz": {"by_the_defects": 32, "by_their_bonds_alone": 31, "in_the_pure_crystal": 120}}}, "lowest_resonance": {"frequency_THz": 2.0}, "the_guest's_neighbours": [{"to": "1 Ga", "distance_Å": 1.74, "stretching_constant_eV_per_Å2": 3.6}, {"to": "3 Ga", "distance_Å": 2.36, "stretching_constant_eV_per_Å2": -0.7}, {"to": "3 P", "distance_Å": 2.77, "stretching_constant_eV_per_Å2": 1.5}, {"to": "3 P", "distance_Å": 2.8, "stretching_constant_eV_per_Å2": 0.8}], "principal_stiffnesses_against_moving_that_atom_alone_eV_per_Å2": {"H": [2.5, 2.5, 6.2]}}, "PBEsol": {"mean_conductivity_at_300_K_without_free_carriers_W_per_m_K": {"pure": 98.3, "1e17 per cm³": 97.4, "1e18 per cm³": 91.1, "1e19 per cm³": 68.9, "1e20 per cm³": 36.8, "1e21 per cm³": 16.4}, "defects_per_cm3_that_lower_it_by": {"a tenth": 1.5e+18, "half": 4e+19}, "with_1e20_defects_per_cm3": {"fall_at_300_K_percent": 63, "added_thermal_resistivity_at_300_K_m_K_per_kW": 17, "conductivity_at_300_K_with_part_of_the_scattering_W_per_m_K": {"the change of the bonds alone, as if the guest had no mass": 36.8}, "other_conductivities_W_per_m_K": {"at 200 K": {"pure": 168, "with_defects": 52.3}, "at 400 K": {"pure": 66.4, "with_defects": 29.0}, "at 600 K": {"pure": 38.3, "with_defects": 20.5}, "with boundaries that limit free paths to 20 nm, at 300 K": {"pure": 8.13, "with_defects": 6.38}, "with boundaries that limit free paths to 100 nm, at 300 K": {"pure": 22.0, "with_defects": 13.0}, "with boundaries that limit free paths to 1000 nm, at 300 K": {"pure": 56.3, "with_defects": 22.0}}, "below_which_half_of_the_heat_is_carried_by_relaxation_times_at_300_K": {"frequency_THz": {"pure": 2.0}, "free_path_nm": {"pure": 760}}, "mean_scattering_rates_of_phonons_at_300_K_per_ns": {"0.5 THz": {"by_the_defects": 0.027, "by_their_bonds_alone": 0.027, "in_the_pure_crystal": 0.88}, "1 THz": {"by_the_defects": 0.91, "by_their_bonds_alone": 0.91, "in_the_pure_crystal": 3.4}, "1.5 THz": {"by_the_defects": 140, "by_their_bonds_alone": 140, "in_the_pure_crystal": 3.5}, "2 THz": {"by_the_defects": 44, "by_their_bonds_alone": 45, "in_the_pure_crystal": 5.6}, "3 THz": {"by_the_defects": 49, "by_their_bonds_alone": 49, "in_the_pure_crystal": 32}, "4 THz": {"by_the_defects": 28, "by_their_bonds_alone": 28, "in_the_pure_crystal": 110}}}, "lowest_resonance": {"frequency_THz": 1.6}, "the_guest's_neighbours": [{"to": "1 Ga", "distance_Å": 1.79, "stretching_constant_eV_per_Å2": 2.6}, {"to": "3 Ga", "distance_Å": 2.35, "stretching_constant_eV_per_Å2": -0.7}, {"to": "3 P", "distance_Å": 2.78, "stretching_constant_eV_per_Å2": 1.3}, {"to": "3 P", "distance_Å": 2.81, "stretching_constant_eV_per_Å2": 0.7}], "principal_stiffnesses_against_moving_that_atom_alone_eV_per_Å2": {"H": [2.1, 2.1, 4.9]}}}, "agreement": "At 300 K, 1e20 of these defects per cm³ lower the mean conductivity by 63% in r²SCAN, 63% in HSE06 and 63% in PBEsol. So the methods agree closely on the added resistivity, whose largest value is 1.14 times the smallest. The lowest resonance is at 1.9 THz in r²SCAN, 2.0 THz in HSE06 and 1.6 THz in PBEsol.", "structure": {"host": {"cell_in_Å": {"r²SCAN": {"a": 5.467}, "HSE06": {"a": 5.463}, "PBEsol": {"a": 5.474}}, "sites_in_r²SCAN": [["Ga", "4a", 0.0, 0.0, 0.0], ["P", "4c", 0.25, 0.25, 0.25]], "starting_structure": "a measured one from the Crystallography Open Database"}, "the_guest's_place_in_r²SCAN_as_fractions_of_the_cell": [0.238, 0.263, 0.737], "nearby_atoms_in_r²SCAN_in_Å_from_the_guest_with_x_along_a_and_y_in_the_plane_of_a_and_b": [["H", 0.0, 0.0, 0.0], ["Ga", -1.01, 1.0, -1.0], ["Ga", 1.4, 1.28, 1.4], ["Ga", 1.4, -1.4, -1.28], ["Ga", -1.29, -1.4, 1.4], ["P", -2.77, -0.1, 0.1], ["P", 0.1, 2.76, 0.11], ["P", 0.1, -0.11, -2.76], ["P", 0.06, -0.07, 2.82], ["P", 0.06, -2.82, 0.07], ["P", 2.81, -0.07, 0.07]]}, "notes": {"on all the methods": ["These values are for this defect alone, spread at random, with no clusters or precipitates. The higher concentrations may be far more than the crystal can dissolve.", "A charged defect comes with free carriers or with other defects that balance its charge, and their own scattering is left out, as is any heat that carriers conduct. For a shallow dopant, the free carriers can scatter more than the dopant does.", "The charge's pull on the ions is included only within the supercell. In 16 tests in r²SCAN, carrying it on to 11 Å by Coulomb's law typically raised the added resistivity by about 10% (from −4 to +21%), so it's probably a little low here, unless other charges screen that pull. The rates at the lowest frequencies typically rose by half, and at most nearly threefold, while some others fell. In 56 more tests it moved the lowest resonance by over 10% in about a tenth, and at most by a factor of two.", "Spin–orbit coupling is left out.", "In r²SCAN, the added resistivity at 1e20 per cm³ changes by under 0.1% without the finest mesh of wavevectors, by relaxation times.", "The pure crystal's own force constants and scattering rates were calculated once beforehand, in 113 core-hours, which the runs below leave out.", "VASP prints its BRMIX warning once in a charged cell's first, rough run, since that starts from neutral atoms' density. That one is harmless."], "on PBEsol": ["Left free, it lost some of the symmetry of r²SCAN's structure in the small supercell, but gained under 1 meV by that. The single k-point lacks that symmetry too and is the likely cause, so it was relaxed again with the symmetry held, and that is the structure used."]}, "run_times": ["r²SCAN relaxation in VASP, 2 runs (65 to 217 atoms): 579 to 953 s each on 32 vCPUs (AMD EPYC).", "r²SCAN relaxation in VASP (65 atoms): 61 s on 16 vCPUs (AMD EPYC).", "r²SCAN force constants in VASP (65 atoms): 1,035 s on 16 vCPUs (Intel Xeon).", "the change in the force constants, and the supercell's stability, 4 runs: 1 to 2 s each on 4 vCPUs (AMD EPYC, Intel Xeon).", "r²SCAN force constants in VASP, 6 runs (217 atoms): 1,140 to 1,872 s each on 32 vCPUs (AMD EPYC).", "the T-matrix, and the Boltzmann equation in phono3py, 3 runs: 273 to 358 s each on 16 vCPUs (AMD EPYC, Intel Xeon).", "the scattering's phase shifts, for any resonances, 3 runs: 94 to 107 s each on 16 vCPUs (AMD EPYC).", "HSE06 relaxation in VASP (65 atoms): 244 s on 16 vCPUs (AMD EPYC).", "HSE06 force constants in VASP, 2 runs (65 atoms): 1,152 to 2,373 s each on 16 vCPUs (AMD EPYC).", "PBEsol relaxation in VASP, 2 runs (65 atoms): 78 to 83 s each on 16 vCPUs (AMD EPYC, Intel Xeon).", "PBEsol force constants in VASP (65 atoms): 667 s on 16 vCPUs (AMD EPYC)."]}